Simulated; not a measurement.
{"formula": "Ta6NbW5", "space_group": "Immm", "property": "electric field gradients and quadrupole couplings", "method": {"name": "r²SCAN", "program": "dft", "known_error": "In our tests on 74 crystals, 83 quadrupole couplings of various elements lay typically 10% from the measured ones, and within 25% four times in five, though small ones can be far off."}, "notes": ["The gradients are for atoms at rest. Vzz is the tensor's principal value of largest size. A coupling is the size of eQVzz/h, for the isotope's tabulated quadrupole moment Q (Stone, IAEA, INDC(NDS)-0833, 2021). A site's number counts its element's sites in the structure's order.", "Spin–orbit coupling is left out, which can move the gradients at and beside Ta and W. In our tests it moved some heavy elements' by next to nothing, and Bi's in Bi₂Se₃ by over half.", "We haven't compared a gradient at W1 and W2 with measurement, so the known error doesn't cover it."], "caution": "Some of these results are doubtful; see the notes after them.", "values": {"sites": {"Ta1": {"Vzz_1e21_V_per_m2": 6.57, "asymmetry": 0.57, "isotope": "181Ta", "quadrupole_coupling_size_MHz": 504, "highest_NQR_line_MHz": 104}, "Ta2": {"Vzz_1e21_V_per_m2": 5.03, "asymmetry": 0.14, "isotope": "181Ta", "quadrupole_coupling_size_MHz": 385, "highest_NQR_line_MHz": 82.4}, "Nb": {"Vzz_1e21_V_per_m2": 1.33, "asymmetry": 0.78, "Vzz_axis": "along b", "isotope": "93Nb", "quadrupole_coupling_size_MHz": 10.3, "highest_NQR_line_MHz": 1.63}, "W1": {"Vzz_1e21_V_per_m2": 1.82, "asymmetry": 0.6}, "W2": {"Vzz_1e21_V_per_m2": 1.48, "asymmetry": 0.8}, "W3": {"Vzz_1e21_V_per_m2": null}}}, "structure": {"cell": {"a": 4.573, "b": 6.481, "c": 13.745}, "sites": [["Ta", "4g", 0, 0.2535, 0], ["Ta", "8l", 0, 0.2483, 0.3319], ["Nb", "2b", 0, 0.5, 0.5], ["W", "2c", 0.5, 0.5, 0], ["W", "4i", 0, 0, 0.1663], ["W", "4j", 0.5, 0, 0.3329]], "relaxed_in": "r²SCAN", "starting_structure": "a calculated one from the Alexandria database"}, "ground_state": {"method": "r²SCAN", "program": "dft", "energy_above_hull_meV_per_atom": 13, "magnetic_order": "none"}, "notes_on_the_results": {"notes": ["In 10²¹ V/m², Vzz comes out as −0.89 (asymmetry 0.75) at W3. That isn't given as a value, since it changes much with the k-points.", "At Nb, a coarser mesh of k-points changes the gradient by 22%.", "By Löwdin's projections, Nb's d orbitals hold 4.44 electrons, and dxy + dx²−y² − (dxz + dyz)/2 − dz² is 0.00, with z along the axis of Vzz. These counts move charge from anions to cations, so they compare only between sites with like neighbours, and to about 0.03 electron. A positive imbalance makes Vzz more positive, but uneven p orbitals, which aren't counted, often outweigh it.", "At Ta1, Ta2, W1 and W2, a coarser mesh of k-points may change the gradient by up to a quarter, or by 0.04 × 10²¹ V/m² where it is small.", "Where the asymmetry is near 1, Vzz's sign and axis say little."]}, "run_times": {"this_property": ["r²SCAN single point with electric field gradients, 2 runs (12 atoms): 10 s (480 k-points) and 21 s (960 k-points) on 16 vCPUs (AMD EPYC).", "r²SCAN single point (12 atoms, 480 k-points): 15 s on 16 vCPUs (AMD EPYC).", "Together these used 12 vCPU-minutes."]}}